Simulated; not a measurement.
{"formula": "SrIrZnGa2", "space_group": "P4/mmm", "property": "magnetic moments under pressure", "method": {"name": "r²SCAN, from cells of slightly less and more volume with the shape and atoms relaxed, at 0 K", "program": "dft", "known_error": "In our tests of r²SCAN on three strongly magnetic metals, the net moment's fall with pressure was within 12% of the measured one in two of them, but three times too small in YFe₂, and in 29 crystals whose d ln m/d ln V was 1 or more, another meta-GGA found no magnetic order in half, and typically differed by a factor of two in the rest."}, "notes": ["The values leave out spin–orbit coupling."], "caution": "The crystal's structure or ground state is in some doubt; see the notes after the results.", "structure": {"cell": {"a": 4.771, "c": 4.865}, "sites": [["Sr", "1a", 0, 0, 0], ["Ir", "1d", 0.5, 0.5, 0.5], ["Zn", "1c", 0.5, 0.5, 0], ["Ga", "2e", 0, 0.5, 0.5]], "relaxed_in": "r²SCAN", "starting_structure": "a calculated one from the Alexandria database"}, "values": {"log_moment_slope_with_log_volume": 3.11, "hydrostatic_bulk_modulus_GPa": 84.7}, "ground_state": {"method": "r²SCAN", "program": "dft", "energy_above_hull_meV_per_atom": 87, "magnetic_order": "ferromagnetic", "kind_of_order_is_decided_in_this_method": false}, "notes_on_the_results": {"notes": ["With 2% less and more volume (steps of 0.02 in ln V), and the shape and atoms relaxed, in the same magnetic order, the pressure changes by +1.77 and −1.61 GPa, which is a bulk modulus of 84.7 GPa. Each 1% of volume changes a by 0.31% and c by 0.37%.", "The integral of the spin density's size, which is 0.09 μB per atom, changes by −5.89% when squeezed and by +6.56% when stretched, so d ln m/d ln V is 3.11. The net moment changes by −0.022 and +0.024 μB per formula unit.", "The remaining notes are on the crystal's structure and ground state.", "DFT often gives a metal weak moments that the real one lacks, so this one's may not be real."]}, "run_times": {"this_property": ["r²SCAN relaxation in a fixed cell, 5 runs (5 atoms, 768 k-points, spin-polarised, 1 step): 5 to 29 s each on 16 vCPUs, summing to 73 s."]}}